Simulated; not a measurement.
{"formula": "RbCu3Se2", "space_group": "P-3m1", "property": "orbital make-up of the electronic states", "method": {"name": "r²SCAN+rVV10, with Löwdin's projections of the states", "program": "our DFT code", "known_error": "In our tests on 61 crystals, our DFT code and VASP agreed within 0.05 eV on a centre and 1 point on a share nine times in ten, but another choice of orbitals often changes a share by 10 to 60% of itself, and typically moves a centre by 0.1 eV, or by 0.3 for an early metal's d and 0.7 for a metal's p."}, "notes": ["Our DFT code projects the states on free atoms' orbitals, made orthogonal by Löwdin's method, and our own script averages over energy, so counts and shares are approximate.", "A shell's centre is the mean energy of the middle 80% of its filled states, over all its element's atoms, and its marks are the means around their 10% and 90% points. Its count includes its share of the bonds, so a formally empty shell has one too.", "Energies are from the valence-band top, and states are counted down to −12 eV, or −17 for Rb 4p and Se 4p. A shell may have gaps between its marks, so its centre is a mean and needn't be a level. Weight in a distant band can pull a mark far out, and the centre too.", "The shares of the highest filled and the lowest empty state are means over any states that are degenerate with them. Those within 0.3 eV can differ, since a flatter band nearby can outweigh that state.", "These states are calculated without spin–orbit coupling, which would split Rb 4p and Se 4p.", "The remaining notes are on the crystal's structure and ground state.", "r²SCAN+rVV10 puts Cu's and Ag's filled d levels too high, so such a compound's gap is typically 0.6 to 1.1 eV too narrow, and can close."], "caution": "Some of these results are doubtful; see the notes after them.", "values": {"filled_shells": {"Rb 4p": {"electrons_per_atom": 6.0, "centre_eV": -11.12, "lower_mark_eV": -11.2, "upper_mark_eV": -11.1}, "Cu 3d": {"electrons_per_atom": 9.8, "centre_eV": -2.19, "lower_mark_eV": -3.6, "upper_mark_eV": -1.2}, "Se 4p": {"electrons_per_atom": 4.9, "centre_eV": -3.18, "lower_mark_eV": -5.0, "upper_mark_eV": -1.0}}, "shares_within_0.3_eV_of_the_valence_band_top_percent": {"Cu 3d": 55, "Se 4p": 37, "the rest": 8}, "shares_within_0.3_eV_of_the_conduction_band_bottom_percent": {"Se 4p": 8, "Cu 3d": 2, "the rest": 90}, "shares_of_the_highest_filled_state_percent": {"Cu 3d": 54, "Se 4p": 40, "the rest": 6}, "shares_of_the_lowest_empty_state_percent": {"Se 4p": 4, "the rest": 96}}, "structure": {"cell": {"a": 5.224, "c": 6.627}, "sites": [["Rb", "1a", 0, 0, 0], ["Cu", "3f", 0.5, 0, 0.5], ["Se", "2d", "1/3", "2/3", 0.2403]], "relaxed_in": "r²SCAN+rVV10", "starting_structure": "a calculated one, made by putting other elements into a structure from the Materials Project or the Crystallography Open Database and relaxing it with the learned potential PET-OMat"}, "ground_state": {"method": "r²SCAN+rVV10", "program": "our DFT code", "energy_above_hull_meV_per_atom": 76, "magnetic_order": "none"}, "notes_on_the_results": {"notes": ["The highest energy at which Rb 4p holds most of the states is −10.99 eV, and the next band begins 5.20 eV above that.", "The rest of the states lies in shells that aren't named, such as most elements' outer s, or in no orbital, as between the atoms. At the conduction-band bottom it is so large that the named shells are a poor description. Most metals' empty p shells aren't projected on, so their neighbours' counts and shares take in part of that weight.", "The remaining notes are on the crystal's structure and ground state.", "Another structure of this formula, one built by analogy in space group C2/m, lies 46 meV per atom below the crystal."]}, "run_times": {"this_property": ["Our DFT code, r²SCAN+rVV10 single point with density of states (6 atoms, 144 k-points, 1,296-point k-mesh for the density of states): 12 s on 16 vCPUs (Intel Xeon)."]}}